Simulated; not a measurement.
{"formula": "NaBa4Sb3O12", "space_group": "Im-3m", "property": "refractive index and optical absorption", "method": {"name": "r²SCAN by independent particles, moved to HSE06's gap, without excitons, local fields, phonons or spin–orbit coupling", "program": "dft", "known_error": "In our tests on 54 crystals with direct gaps over 1.2 eV, it missed the refractive index measured below the gap by 3% on average, while Abbe numbers were about a quarter too high, and absorption near the edge was often only half the measured."}, "notes": ["If p, d or f levels of Sb form a band edge, spin–orbit coupling mixes them, which can brighten a weak or forbidden transition, though not one that parity forbids.", "The onsets share the error of HSE06's gap. In our tests on 31 oxides and halides of Zn, Cd, Ga, In, Ge, Sn or Sb, HSE06's gap was nearly always narrower than the measured one, by 0.55 eV on average.", "The remaining notes are on the crystal's structure and ground state.", "The gap in r²SCAN is typically 20 to 30% too narrow, by our tests."], "structure": {"cell": {"a": 8.3}, "sites": [["Na", "2a", 0, 0, 0], ["Ba", "8c", 0.25, 0.25, 0.25], ["Sb", "6b", 0, 0.5, 0.5], ["O", "12d", 0.25, 0, 0.5], ["O", "12e", 0.2724, 0, 0]], "relaxed_in": "r²SCAN", "starting_structure": "a measured one from the Crystallography Open Database"}, "values": {"refractive_index_at_long_wavelengths": 1.95, "electronic_permittivity": 3.79, "refractive_index_at_589_nm": 1.98, "abbe_number": 35, "onset_of_direct_absorption_at_1_per_μm_eV": 4.07, "onset_above_band_gap_eV": 0.48, "onset_of_direct_absorption_at_10_per_μm_eV": 5.08, "direct_absorption_at_589_nm_per_μm": 0, "efficiency_of_an_ideal_solar_cell_0.5_μm_thick_by_direct_absorption_percent": 0.0}, "ground_state": {"method": "r²SCAN", "program": "dft", "energy_above_hull_meV_per_atom": 0, "magnetic_order": "none"}, "notes_on_the_results": {"notes": ["Every transition is moved up by 1.03 eV, which makes the least direct gap 3.64 eV, as in HSE06. The band gap in HSE06 is 3.58 eV, and without phonons nothing is absorbed between the two.", "The transition across r²SCAN's least direct gap, at Γ, is forbidden or nearly so: its Kane energy 2|p|²/m is under 0.01 eV. The first transition at that point whose mean Kane energy is 1 eV or more lies 0.42 eV higher.", "Direct absorption that is under 1 per μm, but can still matter in a thick piece, begins at the least direct gap of 3.64 eV.", "Up to 11 eV, the mean ε₂, smoothed, has peaks of 1.6 at 6.0 eV, 6.6 at 9.3 eV and 5.0 at 10.5 eV."]}, "run_times": {"this_property": ["HSE06 single point (20 atoms, 32 k-points): 21 s on 16 vCPUs (AMD EPYC).", "r²SCAN single point with independent-particle optics, 2 runs (20 atoms, 4×4×4 k-mesh): 13 s (1 k-point for the optics, 52 empty bands) and 6.7 min (81 empty bands) on 4 vCPUs (AMD EPYC).", "Together these used 33 vCPU-minutes."]}}